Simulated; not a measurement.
{"formula": "ScCo4In", "space_group": "P6_3mc", "property": "magnetic ground state among collinear orders", "method": {"name": "r²SCAN", "program": "dft", "known_error": "On metals of V to Ni other than oxides and halides in our tests, it told rightly whether a magnet has a net moment or is an antiferromagnet in 82 of 96, made strong magnets' net moments 14% too large on average, and gave moments to 13 of 22 that have no magnetic order. Its competing phases and elements may have used any of our builds. Put on one zero, their energies agreed within 0.13 meV per atom in nine of ten, but about one magnetic run in fifty ended in another state."}, "notes": ["The moments are spins alone, and a site's is that within a sphere whose radius is about 0.4 of its atom's shortest bond.", "A label such as Sc1 counts that element's sites, in the structure's order.", "Moments that are too large can reverse the polarisation's sign, as they do in iron.", "r²SCAN puts the magnetic metals Cr, Fe and Co too low in energy beside many of their compounds, so one that has been made can seem unstable, most of all where that element is among its competing phases.", "In our tests r²SCAN made most magnetic metals' net moments too large, a few by over half. A weak moment can be several times too large, and even a large one may not be real."], "caution": "Some of these results are doubtful; see the notes after them.", "values": {"magnetic_order": "ferromagnetic", "kind_of_order_is_decided_in_this_method": true, "net_moment_μB_per_formula_unit": 6.51, "magnetisation_T": 0.92, "site_moments_μB": {"Sc1": -0.32, "Sc2": -0.33, "Co1": 1.87, "Co2": 1.88, "Co3": 1.87, "Co4": 1.88}, "spin_polarisation_at_fermi_level_percent": -51, "list_of_orders": [{"order": "parallel spins", "energy_meV_per_magnetic_atom": 0}, {"order": "spins opposed in all of the Co2–Co3 pairs at 2.44 Å, none of the Co2–Co4 pairs at 2.45 Å, none of the Co1–Co3 pairs at 2.45 Å and none of the Co1–Co4 pairs at 2.46 Å", "energy_meV_per_magnetic_atom": 23}, {"order": "spins opposed in none of the Co2–Co3 pairs at 2.44 Å, none of the Co2–Co4 pairs at 2.45 Å, none of the Co1–Co3 pairs at 2.45 Å and all of the Co1–Co4 pairs at 2.46 Å", "energy_meV_per_magnetic_atom": 38}]}, "structure": {"cell": {"a": 4.893, "c": 15.984}, "sites": [["Sc", "2a", 0, 0, 0], ["Sc", "2b", "1/3", "2/3", 0.2498], ["Co", "2b", "1/3", "2/3", 0.7177], ["Co", "2b", "1/3", "2/3", 0.9668], ["Co", "6c", 0.1647, 0.8353, 0.8425], ["Co", "6c", 0.4987, 0.5013, 0.0923], ["In", "2a", 0, 0, 0.1872], ["In", "2b", "1/3", "2/3", 0.4369]], "relaxed_in": "r²SCAN", "starting_structure": "a calculated one from the Open Quantum Materials Database"}, "ground_state": {"method": "r²SCAN", "program": "dft", "energy_above_hull_meV_per_atom": 6}, "notes_on_the_results": {"notes": ["By their coarse meshes of k-points, the list's energies can be several meV off.", "The polarisation is averaged over about 0.1 eV, and is negative since it favours the minority spin.", "The opposed moments on Sc are too small to count in the order's name, and over 0.5 μB they would make it ferrimagnetic.", "This is the lowest state found from 25 collinear starts. The list's distances and energies, per Co, are from rougher runs with fewer k-points, on the structure relaxed from parallel spins. With the two compared states relaxed and with the full k-points, the best other state lies 17.7 meV per Co higher. The list leaves out further states, from +48 up."]}}